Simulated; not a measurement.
{"formula": "Sc3Mg2Ru", "space_group": "Cmmm", "property": "orbital make-up of the electronic states", "method": {"name": "r²SCAN, with Löwdin's projections of the states", "program": "our DFT code", "known_error": "In our tests on 61 crystals, our DFT code and VASP agreed within 0.05 eV on a centre and 1 point on a share nine times in ten, but another choice of orbitals often changes a share by 10 to 60% of itself, and typically moves a centre by 0.1 eV, or by 0.3 for an early metal's d and 0.7 for a metal's p."}, "notes": ["Our DFT code projects the states on free atoms' orbitals, made orthogonal by Löwdin's method, and our own script averages over energy, so counts and shares are approximate.", "A shell's centre is the mean energy of the middle 80% of its filled states, over all its element's atoms, and its marks are the means around their 10% and 90% points. Its count includes its share of the bonds, so a formally empty shell has one too.", "Energies are from the Fermi level, and states are counted down to −12 eV, or −17 for Sc 3d. A shell may have gaps between its marks, so its centre is a mean and needn't be a level. Weight in a distant band can pull a mark far out, and the centre too.", "Densities of states are of both spins, and are converged to about 5%, except beside narrow peaks and in dips. Those at the Fermi level are averaged over about 0.1 eV, so beside a steep edge they take in its tail.", "The rest of the states lies in shells that aren't named, such as most elements' outer s, or in no orbital, as between the atoms. Most metals' empty p shells aren't projected on, so their neighbours' counts and shares take in part of that weight.", "The d shell of Sc is wide enough to take in part of the neighbours' states, so its weight in the filled states and at the Fermi level can be too high."], "caution": "The crystal's structure or ground state is in some doubt; see the notes after the results.", "values": {"filled_shells": {"Sc 3d": {"electrons_per_atom": 2.0, "centre_eV": -1.46, "lower_mark_eV": -3.0, "upper_mark_eV": -0.3}, "Ru 4d": {"electrons_per_atom": 7.6, "centre_eV": -2.16, "lower_mark_eV": -3.0, "upper_mark_eV": -1.3}}, "states_at_the_fermi_level_per_eV_per_atom": 0.38, "mean_states_per_eV_per_atom_in_ranges_from_the_fermi_level": {"−1.5 to 0 eV": 0.66, "−0.3 to 0 eV": 0.62, "0 to 0.3 eV": 0.36, "0 to 1.5 eV": 0.83}, "shares_at_the_fermi_level_percent": {"Sc 3d": 57, "Ru 4d": 7, "the rest": 36}, "states_at_the_fermi_level_per_eV_per_atom_of_its_element": {"Sc 3d": 0.43, "Ru 4d": 0.16}}, "structure": {"cell": {"a": 4.727, "b": 14.004, "c": 7.557}, "sites": [["Sc", "4k", 0, 0, 0.2855], ["Sc", "8n", 0, 0.3248, 0.2952], ["Mg", "2b", 0.5, 0, 0], ["Mg", "2c", 0.5, 0, 0.5], ["Mg", "4i", 0, 0.1658, 0], ["Ru", "4j", 0, 0.1623, 0.5]], "relaxed_in": "r²SCAN", "starting_structure": "a calculated one from the Alexandria database"}, "ground_state": {"method": "r²SCAN", "program": "our DFT code", "energy_above_hull_meV_per_atom": 10, "magnetic_order": "none"}, "notes_on_the_results": {"notes": ["Within 1.5 eV of the Fermi level the density of states, per eV and atom and averaged over about 0.1 eV, is highest (1.54) at the upper end of that range. Within 1.5 eV of the Fermi level it is lowest (0.32) at +0.10 eV.", "The remaining notes are on the crystal's structure and ground state.", "Another structure of this formula, one from Alexandria in space group P4/mmm, lies 9 meV per atom below the crystal."]}, "run_times": {"this_property": ["Our DFT code, r²SCAN single point with density of states (12 atoms, 320 k-points, 2,025-point k-mesh for the density of states): 45 s on 16 vCPUs (AMD EPYC)."]}}